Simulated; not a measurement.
{"formula": "Sr13Ca2", "space_group": "P-1", "property": "electric field gradients and quadrupole couplings", "method": {"name": "r²SCAN", "program": "dft", "known_error": "In our tests on 74 crystals, 83 quadrupole couplings of various elements lay typically 10% from the measured ones, and within 25% four times in five, though small ones can be far off."}, "notes": ["The gradients are for atoms at rest. Vzz is the tensor's principal value of largest size. A coupling is the size of eQVzz/h, for the isotope's tabulated quadrupole moment Q (Stone, IAEA, INDC(NDS)-0833, 2021). A site's number counts its element's sites in the structure's order."], "caution": "Some of these results are doubtful; see the notes after them.", "values": {"sites": {"Sr1": {"Vzz_1e21_V_per_m2": -1.01, "asymmetry": 0.28, "isotope": "87Sr", "quadrupole_coupling_size_MHz": 7.45, "highest_NQR_line_MHz": 1.23}, "Sr2": {"Vzz_1e21_V_per_m2": -0.56, "asymmetry": 0.78, "isotope": "87Sr", "quadrupole_coupling_size_MHz": 4.15, "highest_NQR_line_MHz": 0.657}, "Sr3": {"Vzz_1e21_V_per_m2": null}, "Sr4": {"Vzz_1e21_V_per_m2": -0.7, "asymmetry": 0.74, "isotope": "87Sr", "quadrupole_coupling_size_MHz": 5.15, "highest_NQR_line_MHz": 0.818}, "Sr5": {"Vzz_1e21_V_per_m2": 0.62, "asymmetry": 0.8, "isotope": "87Sr", "quadrupole_coupling_size_MHz": 4.57, "highest_NQR_line_MHz": 0.721}, "Sr6": {"Vzz_1e21_V_per_m2": -0.52, "asymmetry": 0.59, "isotope": "87Sr", "quadrupole_coupling_size_MHz": 3.84, "highest_NQR_line_MHz": 0.622}, "Sr7": {"Vzz_1e21_V_per_m2": 0.68, "asymmetry": 0.85, "isotope": "87Sr", "quadrupole_coupling_size_MHz": 5.02, "highest_NQR_line_MHz": 0.786}, "Ca": {"Vzz_1e21_V_per_m2": 0.23, "asymmetry": 0.51, "isotope": "43Ca", "quadrupole_coupling_size_MHz": 0.227, "highest_NQR_line_MHz": 0.047}}}, "structure": {"cell": {"a": 7.371, "b": 10.44, "c": 12.837, "alpha": 56.85, "beta": 95.75, "gamma": 90.15}, "sites": [["Sr", "1a", 0, 0, 0], ["Sr", "2i", 0.1324, 0.4674, 0.7918], ["Sr", "2i", 0.1989, 0.1958, 0.201], ["Sr", "2i", 0.2623, 0.9319, 0.5984], ["Sr", "2i", 0.3334, 0.6635, 1.0021], ["Sr", "2i", 0.3948, 0.398, 0.4055], ["Sr", "2i", 0.4664, 0.1339, 0.7974], ["Ca", "2i", 0.0668, 0.7301, 0.4012]], "relaxed_in": "r²SCAN", "starting_structure": "a calculated one from the Alexandria database"}, "ground_state": {"method": "r²SCAN", "program": "dft", "energy_above_hull_meV_per_atom": 18, "magnetic_order": "none", "kind_of_order_is_decided_in_this_method": false}, "notes_on_the_results": {"notes": ["In 10²¹ V/m², Vzz comes out as +0.25 (asymmetry 0.76) at Sr3. That isn't given as a value, since it changes much with the k-points.", "At Ca, a coarser mesh of k-points changes the gradient by 15%.", "At Sr1, Sr2, Sr4, Sr5, Sr6 and Sr7, a coarser mesh of k-points may change the gradient by up to a quarter, or by 0.04 × 10²¹ V/m² where it is small.", "Where the asymmetry is near 1, Vzz's sign and axis say little.", "The remaining notes are on the crystal's structure and ground state.", "The crystal's relaxation moved far from the starting structure.", "A rougher run with a net moment of 2 μB held in the primitive cell lay 5.6 meV per atom lower, so a state with moments probably lies lower."]}, "run_times": {"this_property": ["r²SCAN single point with electric field gradients, 2 runs (15 atoms): 23 s (120 k-points) and 40 s (240 k-points) on 16 vCPUs (AMD EPYC)."]}}